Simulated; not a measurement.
{"material": "Si₀.₄₃₇₅Ge₀.₅Sn₀.₀₆₂₅/Si₀.₁₅₆₂₅Ge₀.₈₄₃₇₅ on Si₀.₂₅Ge₀.₇₅(001)", "family": "junctions of silicon, germanium and tin", "design": {"substrate": "Si0.25Ge0.75", "face": "001", "first": "Si0.4375Ge0.5Sn0.0625", "second": "Si0.15625Ge0.84375"}, "junction": "Si₀.₄₃₇₅Ge₀.₅Sn₀.₀₆₂₅/Si₀.₁₅₆₂₅Ge₀.₈₄₃₇₅ on Si₀.₂₅Ge₀.₇₅(001)", "substrate": "Si0.25Ge0.75", "face": "001", "method": "VASP. Each layer is strained to the substrate's lattice and relaxed in r²SCAN+rVV10. Its band edges are HSE06's, plus the shift that spin–orbit coupling gives the valence edge in r²SCAN. A superlattice of the two, relaxed in r²SCAN, lines them up. An alloy's conduction edge is the centre of its lowest unfolded valley. Its valence edge comes from the centre of its cell's three top levels, split again by the standard three-band formula, with its parents' calculated splitting under this strain and the cell's own strength of spin–orbit coupling.", "check_against_measurements": {"summary": "Against 19 measured junctions on (001), the barrier for holes missed by 0.10 eV on average, which passed narrowly. Most were measured by only one laboratory each, 17 have pure silicon as one side, and only three differ in tin, by up to 10%. The four barriers for electrons all join silicon to alloys with at most 35% germanium, so those in germanium-rich or tin alloys are unchecked, as are junctions of germanium with its tin alloys, the (110) face and the gaps.", "properties": {"barrier for holes": {"bar": "met", "least_change_taken_as_resolved": "0.2 eV"}, "barrier for electrons": {"bar": "missed, with only four measured junctions against the six needed, though those were 0.05 eV off on average", "least_change_taken_as_resolved": "0.2 eV"}}}, "limits": "The atoms are at rest and the interfaces abrupt. Each layer is taken as coherent and uniform, whether or not it could be grown so. This method's gaps are mostly too small, by up to about 0.3 eV in cubic III–V compounds, 0.5 in cubic II–VI ones and 0.9 in ZnO, so it can close a narrow gap that is really open. Against the centre of the top levels in cells of 256 atoms, in r²SCAN without spin–orbit coupling, an alloy's valence edge was mostly within 0.04 eV, but up to 0.12 too low in alloys of very unlike anions, whose highest, partly localised level lay up to 0.18 above it. The small cell also mixes the valleys, so the conduction edge can lie 0.3 eV above the cell's lowest level, and is then uncertain by about 0.1.", "definition": "A barrier is the step in energy that a carrier meets in passing from the first layer into the second, as the mean of the superlattice's two interfaces. For electrons it is the second layer's conduction edge less the first's, and for holes the first layer's valence edge less the second's.", "barriers_eV": {"HSE06": {"electrons": 0.162, "holes": -0.131}, "HSE06 with spin–orbit coupling": {"electrons": 0.162, "holes": -0.139}}, "alignment_as_calculated": "of type II, with electrons in the first layer and holes in the second, whose edges lie 0.74 eV apart, though its smaller barrier is near enough to zero for the method's error to change the type", "first_layer": {"material": "Si0.4375Ge0.5Sn0.0625", "cell": "one special quasirandom structure of 32 atoms", "unstrained_a_by_Vegards_law_A": 5.61, "mean_strain_in_plane_percent": -0.25, "strain_along_growth_axis_percent": -0.01, "mean_tensile_stress_in_plane_GPa": -0.2, "mean_bond_lengths_A": {"Ge–Ge": 2.45, "Ge–Sn": 2.562, "Si–Ge": 2.4, "Si–Si": 2.377, "Si–Sn": 2.533}, "band_gap_eV": {"HSE06": 0.953, "HSE06 with spin–orbit coupling": 0.875}, "HSE06_valleys_above_conduction_edge_eV": {"Δ": [0.03, 0.03, 0.0], "X": [0.14, 0.11, 0.07], "L": [0.31, 0.29, 0.28, 0.31], "Γ": [1.05]}, "splitting_of_top_two_valence_bands_from_its_parents_under_this_strain_eV": 0.023, "small_cells_own_highest_level_above_the_valence_edge_eV": 0.012, "structure_before_relaxing": {"cell_A": [[7.914, 0.0, 0.0], [0.0, 7.914, 0.0], [0.0, 0.0, 11.246]], "symbols": ["Ge", "Ge", "Ge", "Sn", "Si", "Ge", "Si", "Si", "Si", "Si", "Ge", "Ge", "Ge", "Sn", "Si", "Ge", "Si", "Ge", "Ge", "Si", "Ge", "Ge", "Si", "Si", "Ge", "Si", "Ge", "Ge", "Si", "Si", "Si", "Ge"], "positions_A": [[0.0, 0.0, 0.703], [1.978, 0.0, 2.109], [1.978, 1.978, 3.514], [0.0, 1.978, 4.92], [0.0, 0.0, 6.326], [1.978, 0.0, 7.732], [1.978, 1.978, 9.138], [0.0, 1.978, 10.543], [0.0, 3.957, 0.703], [1.978, 3.957, 2.109], [1.978, 5.935, 3.514], [0.0, 5.935, 4.92], [0.0, 3.957, 6.326], [1.978, 3.957, 7.732], [1.978, 5.935, 9.138], [0.0, 5.935, 10.543], [3.957, 0.0, 0.703], [5.935, 0.0, 2.109], [5.935, 1.978, 3.514], [3.957, 1.978, 4.92], [3.957, 0.0, 6.326], [5.935, 0.0, 7.732], [5.935, 1.978, 9.138], [3.957, 1.978, 10.543], [3.957, 3.957, 0.703], [5.935, 3.957, 2.109], [5.935, 5.935, 3.514], [3.957, 5.935, 4.92], [3.957, 3.957, 6.326], [5.935, 3.957, 7.732], [5.935, 5.935, 9.138], [3.957, 5.935, 10.543]]}, "structure_after_relaxing": {"cell_A": [[7.914, 0.0, 0.0], [0.0, 7.914, 0.0], [0.0, 0.0, 11.219]], "symbols": ["Ge", "Ge", "Ge", "Sn", "Si", "Ge", "Si", "Si", "Si", "Si", "Ge", "Ge", "Ge", "Sn", "Si", "Ge", "Si", "Ge", "Ge", "Si", "Ge", "Ge", "Si", "Si", "Ge", "Si", "Ge", "Ge", "Si", "Si", "Si", "Ge"], "positions_A": [[-0.021, 0.03, 0.677], [2.026, -0.001, 2.05], [2.094, 2.015, 3.438], [-0.013, 1.95, 4.91], [0.001, -0.082, 6.414], [1.971, -0.009, 7.777], [1.974, 1.891, 9.242], [-0.019, 2.002, 10.521], [0.001, 3.926, 0.703], [1.969, 3.96, 2.05], [1.98, 5.905, 3.48], [-0.019, 5.974, 4.915], [-0.123, 4.046, 6.367], [2.026, 3.952, 7.76], [1.994, 6.013, 9.214], [-0.022, 5.908, 10.518], [3.976, 0.015, 0.653], [5.888, -0.003, 2.048], [5.832, 1.996, 3.404], [3.987, 2.004, 4.893], [3.962, 0.029, 6.304], [5.946, -0.008, 7.772], [5.931, 2.003, 9.144], [3.971, 1.948, 10.52], [3.956, 3.949, 0.679], [5.946, 3.96, 2.044], [5.937, 5.924, 3.449], [3.98, 5.908, 4.904], [4.074, 3.925, 6.255], [5.88, 3.959, 7.765], [5.908, 5.906, 9.117], [3.973, 5.972, 10.522]]}}, "second_layer": {"material": "Si0.15625Ge0.84375", "cell": "one special quasirandom structure of 32 atoms", "unstrained_a_by_Vegards_law_A": 5.616, "mean_strain_in_plane_percent": -0.36, "strain_along_growth_axis_percent": 0.15, "mean_tensile_stress_in_plane_GPa": -0.4, "mean_bond_lengths_A": {"Ge–Ge": 2.44, "Si–Ge": 2.4, "Si–Si": 2.362}, "band_gap_eV": {"HSE06": 0.984, "HSE06 with spin–orbit coupling": 0.899}, "HSE06_valleys_above_conduction_edge_eV": {"L": [0.0, 0.02, 0.01, 0.01], "Δ": [0.02, 0.02, 0.05], "X": [0.14, 0.15, 0.17], "Γ": [0.44]}, "splitting_of_top_two_valence_bands_from_its_parents_under_this_strain_eV": 0.033, "small_cells_own_highest_level_above_the_valence_edge_eV": -0.0, "structure_before_relaxing": {"cell_A": [[7.914, 0.0, 0.0], [0.0, 7.914, 0.0], [0.0, 0.0, 11.27]], "symbols": ["Si", "Ge", "Ge", "Ge", "Si", "Ge", "Ge", "Ge", "Ge", "Ge", "Ge", "Ge", "Si", "Ge", "Ge", "Ge", "Ge", "Ge", "Si", "Si", "Ge", "Ge", "Ge", "Ge", "Ge", "Ge", "Ge", "Ge", "Ge", "Ge", "Ge", "Ge"], "positions_A": [[0.0, 0.0, 0.704], [1.978, 0.0, 2.113], [1.978, 1.978, 3.522], [0.0, 1.978, 4.931], [0.0, 0.0, 6.339], [1.978, 0.0, 7.748], [1.978, 1.978, 9.157], [0.0, 1.978, 10.565], [0.0, 3.957, 0.704], [1.978, 3.957, 2.113], [1.978, 5.935, 3.522], [0.0, 5.935, 4.931], [0.0, 3.957, 6.339], [1.978, 3.957, 7.748], [1.978, 5.935, 9.157], [0.0, 5.935, 10.565], [3.957, 0.0, 0.704], [5.935, 0.0, 2.113], [5.935, 1.978, 3.522], [3.957, 1.978, 4.931], [3.957, 0.0, 6.339], [5.935, 0.0, 7.748], [5.935, 1.978, 9.157], [3.957, 1.978, 10.565], [3.957, 3.957, 0.704], [5.935, 3.957, 2.113], [5.935, 5.935, 3.522], [3.957, 5.935, 4.931], [3.957, 3.957, 6.339], [5.935, 3.957, 7.748], [5.935, 5.935, 9.157], [3.957, 5.935, 10.565]]}, "structure_after_relaxing": {"cell_A": [[7.914, 0.0, 0.0], [0.0, 7.914, 0.0], [0.0, 0.0, 11.249]], "symbols": ["Si", "Ge", "Ge", "Ge", "Si", "Ge", "Ge", "Ge", "Ge", "Ge", "Ge", "Ge", "Si", "Ge", "Ge", "Ge", "Ge", "Ge", "Si", "Si", "Ge", "Ge", "Ge", "Ge", "Ge", "Ge", "Ge", "Ge", "Ge", "Ge", "Ge", "Ge"], "positions_A": [[-0.005, 0.008, 0.718], [1.951, 0.006, 2.1], [1.994, 1.974, 3.545], [-0.027, 1.979, 4.944], [-0.003, 0.005, 6.32], [1.955, 0.008, 7.698], [1.965, 1.974, 9.132], [-0.001, 1.95, 10.569], [-0.006, 3.948, 0.716], [1.977, 3.951, 2.122], [1.964, 5.94, 3.521], [-0.001, 5.935, 4.968], [-0.003, 3.952, 6.321], [1.951, 3.949, 7.704], [1.969, 5.94, 9.127], [-0.005, 5.963, 10.576], [3.961, 0.004, 0.709], [5.962, 0.032, 2.123], [5.922, 1.974, 3.544], [3.984, 1.974, 4.894], [3.962, 0.031, 6.298], [5.96, 0.004, 7.704], [5.948, 1.974, 9.132], [3.957, 1.978, 10.532], [3.962, 3.953, 0.709], [5.935, 3.926, 2.147], [5.948, 5.941, 3.521], [3.957, 5.94, 4.914], [3.962, 3.927, 6.298], [5.964, 3.953, 7.711], [5.945, 5.94, 9.127], [3.961, 5.936, 10.538]]}}, "superlattice_before_relaxing": {"cell_A": [[7.914, 0.0, 0.0], [0.0, 7.914, 0.0], [0.0, 0.0, 33.702]], "symbols": ["Ge", "Ge", "Ge", "Sn", "Si", "Ge", "Si", "Si", "Si", "Si", "Ge", "Ge", "Ge", "Sn", "Si", "Ge", "Si", "Ge", "Ge", "Si", "Ge", "Ge", "Si", "Si", "Ge", "Si", "Ge", "Ge", "Si", "Si", "Si", "Ge", "Ge", "Ge", "Ge", "Sn", "Si", "Si", "Ge", "Ge", "Si", "Ge", "Ge", "Si", "Ge", "Si", "Ge", "Ge", "Si", "Ge", "Ge", "Ge", "Si", "Ge", "Ge", "Ge", "Ge", "Ge", "Ge", "Ge", "Si", "Ge", "Ge", "Ge", "Ge", "Ge", "Si", "Si", "Ge", "Ge", "Ge", "Ge", "Ge", "Ge", "Ge", "Ge", "Ge", "Ge", "Ge", "Ge", "Si", "Ge", "Ge", "Ge", "Ge", "Ge", "Ge", "Ge", "Ge", "Ge", "Si", "Si", "Ge", "Ge", "Ge", "Ge"], "positions_A": [[7.893, 0.03, 0.677], [2.026, 7.913, 2.05], [2.094, 2.015, 3.438], [7.901, 1.95, 4.91], [0.001, 7.832, 6.414], [1.971, 7.905, 7.777], [1.974, 1.891, 9.242], [7.895, 2.002, 10.521], [0.001, 3.926, 0.703], [1.969, 3.96, 2.05], [1.98, 5.905, 3.48], [7.895, 5.974, 4.915], [7.791, 4.046, 6.367], [2.026, 3.952, 7.76], [1.994, 6.013, 9.214], [7.892, 5.908, 10.518], [3.976, 0.015, 0.653], [5.888, 7.911, 2.048], [5.832, 1.996, 3.404], [3.987, 2.004, 4.893], [3.962, 0.029, 6.304], [5.946, 7.906, 7.772], [5.931, 2.003, 9.144], [3.971, 1.948, 10.52], [3.956, 3.949, 0.679], [5.946, 3.96, 2.044], [5.937, 5.924, 3.449], [3.98, 5.908, 4.904], [4.074, 3.925, 6.255], [5.88, 3.959, 7.765], [5.908, 5.906, 9.117], [3.973, 5.972, 10.522], [7.893, 0.03, 11.897], [2.026, 7.913, 13.269], [2.094, 2.015, 14.657], [7.901, 1.95, 16.129], [0.001, 3.926, 11.923], [1.969, 3.96, 13.269], [1.98, 5.905, 14.699], [7.895, 5.974, 16.134], [3.976, 0.015, 11.873], [5.888, 7.911, 13.267], [5.832, 1.996, 14.623], [3.987, 2.004, 16.112], [3.956, 3.949, 11.898], [5.946, 3.96, 13.263], [5.937, 5.924, 14.669], [3.98, 5.908, 16.123], [7.909, 0.008, 17.546], [1.951, 0.006, 18.929], [1.994, 1.974, 20.374], [7.887, 1.979, 21.773], [7.911, 0.005, 23.149], [1.955, 0.008, 24.527], [1.965, 1.974, 25.961], [7.913, 1.95, 27.398], [7.908, 3.948, 17.545], [1.977, 3.951, 18.951], [1.964, 5.94, 20.35], [7.913, 5.935, 21.797], [7.91, 3.952, 23.15], [1.951, 3.949, 24.533], [1.969, 5.94, 25.956], [7.909, 5.963, 27.405], [3.961, 0.004, 17.538], [5.962, 0.032, 18.952], [5.922, 1.974, 20.373], [3.984, 1.974, 21.723], [3.962, 0.031, 23.127], [5.96, 0.004, 24.533], [5.948, 1.974, 25.961], [3.957, 1.978, 27.361], [3.962, 3.953, 17.538], [5.935, 3.926, 18.976], [5.948, 5.941, 20.35], [3.957, 5.94, 21.743], [3.962, 3.927, 23.127], [5.964, 3.953, 24.54], [5.945, 5.94, 25.956], [3.961, 5.936, 27.367], [7.909, 0.008, 28.795], [1.951, 0.006, 30.178], [1.994, 1.974, 31.623], [7.887, 1.979, 33.022], [7.908, 3.948, 28.794], [1.977, 3.951, 30.2], [1.964, 5.94, 31.599], [7.913, 5.935, 33.046], [3.961, 0.004, 28.787], [5.962, 0.032, 30.201], [5.922, 1.974, 31.622], [3.984, 1.974, 32.972], [3.962, 3.953, 28.787], [5.935, 3.926, 30.225], [5.948, 5.941, 31.599], [3.957, 5.94, 32.992]]}, "superlattice_after_relaxing": {"cell_A": [[7.914, 0.0, 0.0], [0.0, 7.914, 0.0], [0.0, 0.0, 33.702]], "symbols": ["Ge", "Ge", "Ge", "Sn", "Si", "Ge", "Si", "Si", "Si", "Si", "Ge", "Ge", "Ge", "Sn", "Si", "Ge", "Si", "Ge", "Ge", "Si", "Ge", "Ge", "Si", "Si", "Ge", "Si", "Ge", "Ge", "Si", "Si", "Si", "Ge", "Ge", "Ge", "Ge", "Sn", "Si", "Si", "Ge", "Ge", "Si", "Ge", "Ge", "Si", "Ge", "Si", "Ge", "Ge", "Si", "Ge", "Ge", "Ge", "Si", "Ge", "Ge", "Ge", "Ge", "Ge", "Ge", "Ge", "Si", "Ge", "Ge", "Ge", "Ge", "Ge", "Si", "Si", "Ge", "Ge", "Ge", "Ge", "Ge", "Ge", "Ge", "Ge", "Ge", "Ge", "Ge", "Ge", "Si", "Ge", "Ge", "Ge", "Ge", "Ge", "Ge", "Ge", "Ge", "Ge", "Si", "Si", "Ge", "Ge", "Ge", "Ge"], "positions_A": [[7.93, 0.016, 0.704], [2.047, 7.917, 2.075], [2.107, 2.022, 3.45], [7.899, 1.945, 4.9], [0.003, 7.834, 6.412], [1.969, 7.906, 7.778], [1.973, 1.887, 9.243], [7.889, 2.0, 10.513], [0.003, 3.949, 0.753], [1.985, 3.964, 2.063], [1.994, 5.905, 3.494], [7.896, 5.978, 4.912], [7.788, 4.044, 6.358], [2.024, 3.948, 7.757], [1.993, 6.012, 9.21], [7.886, 5.906, 10.508], [3.951, 0.013, 0.619], [5.879, 7.904, 2.016], [5.827, 1.985, 3.392], [3.995, 2.003, 4.9], [3.963, 0.032, 6.312], [5.949, 7.906, 7.769], [5.932, 2.003, 9.137], [3.974, 1.944, 10.515], [3.966, 3.96, 0.679], [5.941, 3.971, 2.065], [5.929, 5.937, 3.455], [3.984, 5.911, 4.921], [4.079, 3.922, 6.259], [5.883, 3.956, 7.762], [5.909, 5.903, 9.106], [3.978, 5.972, 10.512], [7.876, 0.029, 11.884], [2.016, 7.906, 13.229], [2.081, 2.002, 14.61], [7.918, 1.957, 16.119], [-0.004, 3.924, 11.908], [1.963, 3.959, 13.247], [1.967, 5.91, 14.665], [7.908, 5.953, 16.134], [3.987, 0.01, 11.869], [5.889, 7.91, 13.29], [5.828, 2.017, 14.636], [3.948, 1.997, 16.081], [3.953, 3.948, 11.885], [5.944, 3.956, 13.247], [5.94, 5.897, 14.675], [3.955, 5.913, 16.089], [7.906, -0.084, 17.602], [1.978, -0.015, 18.925], [1.994, 1.965, 20.364], [7.885, 1.974, 21.765], [7.91, 0.003, 23.144], [1.948, 0.012, 24.532], [1.96, 1.975, 25.969], [7.913, 1.952, 27.407], [7.911, 4.033, 17.615], [1.999, 3.965, 18.971], [2.0, 5.943, 20.375], [7.911, 5.938, 21.78], [7.91, 3.953, 23.141], [1.945, 3.946, 24.538], [1.966, 5.942, 25.959], [7.909, 5.964, 27.413], [3.959, 0.027, 17.468], [5.931, 0.015, 18.948], [5.918, 1.969, 20.364], [3.982, 1.971, 21.721], [3.962, 0.042, 23.147], [5.967, 0.008, 24.537], [5.956, 1.974, 25.967], [3.96, 1.975, 27.36], [3.953, 3.925, 17.51], [5.91, 3.937, 18.986], [5.911, 5.941, 20.369], [3.958, 5.941, 21.794], [3.962, 3.914, 23.143], [5.97, 3.95, 24.543], [5.949, 5.942, 25.957], [3.964, 5.944, 27.365], [7.909, 0.013, 28.801], [1.948, 0.012, 30.185], [2.004, 1.988, 31.625], [7.895, 2.021, 33.013], [7.907, 3.947, 28.802], [1.989, 3.952, 30.188], [1.964, 5.933, 31.588], [7.924, 5.902, 33.047], [3.964, 0.007, 28.798], [5.97, 0.037, 30.213], [5.917, 1.983, 31.634], [3.982, 1.969, 32.997], [3.967, 3.957, 28.775], [5.929, 3.927, 30.225], [5.955, 5.938, 31.603], [3.953, 5.961, 32.974]]}, "run_times": ["r²SCAN+rVV10 relaxation of a strained layer in VASP, 2 runs (32 atoms): 1,749 to 4,111 s each on 16 vCPUs (AMD EPYC, Intel Xeon).", "r²SCAN and HSE06 levels of a strained layer in VASP, 2 runs (32 atoms): 1,448 to 4,453 s each on 16 vCPUs (AMD EPYC, Intel Xeon).", "r²SCAN levels of a strained layer, without and with spin–orbit coupling, in VASP, 2 runs (32 atoms): 469 to 752 s each on 16 vCPUs (AMD EPYC).", "r²SCAN relaxation of the superlattice in VASP (96 atoms): 1,625 s on 60 vCPUs (Intel Xeon)."]}